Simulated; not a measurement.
{"formula": "PdTiSe2", "space_group": "P2_1/c", "property": "electric field gradients and quadrupole couplings", "method": {"name": "r²SCAN+rVV10", "program": "dft", "known_error": "In our tests on 74 crystals, 83 quadrupole couplings of various elements lay typically 10% from the measured ones, and within 25% four times in five, though small ones can be far off."}, "notes": ["The gradients are for atoms at rest. Vzz is the tensor's principal value of largest size. A coupling is the size of eQVzz/h, for the isotope's tabulated quadrupole moment Q (Stone, IAEA, INDC(NDS)-0833, 2021). A site's number counts its element's sites in the structure's order."], "caution": "Some of these results are doubtful; see the notes after them.", "values": {"sites": {"Pd": {"Vzz_1e21_V_per_m2": null}, "Ti": {"Vzz_1e21_V_per_m2": -3.64, "asymmetry": 0.9, "Vzz_axis": "at 21° to its shortest bond (to Se)", "isotope": "49Ti", "quadrupole_coupling_size_MHz": 21.8, "highest_NQR_line_MHz": 4.26}, "Se1": {"Vzz_1e21_V_per_m2": 15.9, "asymmetry": 0.33}, "Se2": {"Vzz_1e21_V_per_m2": -15.3, "asymmetry": 0.48}}}, "structure": {"cell": {"a": 7.533, "b": 6.397, "c": 7.935, "beta": 115.39}, "sites": [["Pd", "4e", 0.1183, 0.1622, 0.057], ["Ti", "4e", 0.0538, 0.5447, 0.822], ["Se", "4e", 0.21, 0.7009, 0.1665], ["Se", "4e", 0.3225, 0.2078, 0.3955]], "relaxed_in": "r²SCAN+rVV10", "starting_structure": "a guess, made by putting other elements into a known structure and scaling its cell"}, "ground_state": {"method": "r²SCAN+rVV10", "program": "dft", "energy_above_hull_meV_per_atom": 128, "magnetic_order": "none"}, "notes_on_the_results": {"notes": ["In 10²¹ V/m², Vzz comes out as +10.5 (asymmetry 0.20) at Pd. That isn't given as a value, since it's what is left of large parts that cancel, on which our codes have disagreed.", "At Se1 and Se2, a coarser mesh of k-points may change the gradient by up to a quarter, or by 0.04 × 10²¹ V/m² where it is small.", "Where the asymmetry is near 1, Vzz's sign and axis say little.", "The remaining notes are on the crystal's structure and ground state.", "The ground state's bands, in r²SCAN+rVV10, touch or overlap only slightly, and that functional can close a real gap."]}, "run_times": {"this_property": ["r²SCAN+rVV10 single point with electric field gradients, 2 runs (16 atoms): 47 s (256 k-points) and 50 s (560 k-points) on 16 vCPUs (Intel Xeon)."]}}